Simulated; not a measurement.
{"formula": "C18H6Mg3O12", "space_group": "R-3", "property": "Bader charges", "method": {"name": "r²SCAN+rVV10, with Bader's analysis of the density", "program": "our DFT code", "known_error": "In our tests on over 100 crystals, our DFT code's and VASP's mean charges of an element differed by 0.01 e in the median, and by about 0.3 e at most, in perchlorates, where our DFT code's match a calculation with all the electrons."}, "notes": ["Sites are numbered by element in the order of the structure's list, and are given only where an element's atoms differ by 0.05 e or more.", "A Bader charge is not an oxidation state: in a salt it's usually smaller, and in an alloy it also counts how the atoms share the space.", "Our own script averages the atoms' charges, and gives any maximum of the density on a bond between two like atoms of a non-metal or metalloid to those atoms.", "The remaining notes are on the crystal's structure and ground state.", "The gap in r²SCAN+rVV10 is typically 20 to 30% too narrow, by our tests."], "structure": {"cell": {"a": 8.488, "c": 17.841}, "sites": [["Mg", "3a", 0, 0, 0], ["Mg", "6c", 0, 0, 0.1619], ["H", "18f", 0.0038, 0.2934, 0.41], ["C", "18f", 0.0017, 0.1649, 0.4059], ["C", "18f", 0.0022, 0.1653, 0.5938], ["C", "18f", 0.0021, 0.3294, 0.9123], ["O", "18f", 0.0024, 0.2, 0.2197], ["O", "18f", 0.0034, 0.1815, 0.9233]], "relaxed_in": "r²SCAN+rVV10", "starting_structure": "a measured one from the Crystallography Open Database"}, "values": {"mean_charges_e": {"Mg": 1.79, "H": 0.11, "C": 0.57, "O": -1.36}, "charges_of_unlike_sites_e": {"C1": -0.03, "C2": 0.0, "C3": 1.75, "O1": -1.33, "O2": -1.39}, "mean_basin_volumes_Å3": {"Mg": 4.6, "H": 5.2, "C": 8.1, "O": 15.1}}, "ground_state": {"method": "r²SCAN+rVV10", "program": "our DFT code", "energy_above_hull_meV_per_atom": 174, "magnetic_order": "none"}, "notes_on_the_results": {"notes": ["The remaining notes are on the crystal's structure and ground state.", "The crystal's relaxation began in space group P-1 with 39 atoms in the primitive cell, and ended within 0.03 Å of the higher symmetry of space group R-3."]}, "run_times": {"this_property": ["Our DFT code, r²SCAN+rVV10 single point with Bader charges (39 atoms, 5×5×5 k-mesh): 33 s on 16 vCPUs (AMD EPYC)."]}}